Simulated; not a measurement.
{"formula": "Fe2Pd8Zn", "space_group": "C2/m", "property": "magnetic moments under pressure", "method": {"name": "r²SCAN, from cells of slightly less and more volume with the shape and atoms relaxed, at 0 K", "program": "dft", "known_error": "In our tests of r²SCAN on three strongly magnetic metals, the net moment's fall with pressure was within 12% of the measured one in two of them, but three times too small in YFe₂, and in 29 crystals whose d ln m/d ln V was 1 or more, another meta-GGA found no magnetic order in half, and typically differed by a factor of two in the rest."}, "notes": ["The remaining notes are on the crystal's structure and ground state.", "r²SCAN puts the magnetic metals Cr, Fe and Co too low in energy beside many of their compounds, so one that has been made can seem unstable, most of all where that element is among its competing phases.", "r²SCAN can give a metal moments that are too large, or that the real one lacks, and can choose the wrong order."], "structure": {"cell": {"a": 13.698, "b": 3.959, "c": 6.089, "beta": 105.86}, "sites": [["Fe", "4i", 0.2772, 0, 0.3484], ["Pd", "4i", 0.0995, 0, 0.462], ["Pd", "4i", 0.1787, 0, 0.9207], ["Pd", "4i", 0.3528, 0, 0.795], ["Pd", "4i", 0.4568, 0, 0.2663], ["Zn", "2a", 0, 0, 0]], "relaxed_in": "r²SCAN", "starting_structure": "a calculated one from the Alexandria database"}, "values": {"log_moment_slope_with_log_volume": 0.16, "hydrostatic_bulk_modulus_GPa": 172}, "ground_state": {"method": "r²SCAN", "program": "dft", "energy_above_hull_meV_per_atom": 24, "magnetic_order": "ferromagnetic"}, "notes_on_the_results": {"notes": ["With 2% less and more volume (steps of 0.02 in ln V), and the shape and atoms relaxed, in the same magnetic order, the pressure changes by +3.63 and −3.26 GPa, which is a bulk modulus of 172 GPa. Each 1% of volume changes a by 0.29%, b by 0.38% and c by 0.34%, and the angles too.", "The integral of the spin density's size, which is 0.86 μB per atom, changes by −0.34% when squeezed and by +0.32% when stretched, so d ln m/d ln V is 0.16. The net moment changes by −0.027 and +0.026 μB per formula unit."]}, "run_times": {"this_property": ["r²SCAN relaxation in a fixed cell, 9 runs (11 atoms, 600 k-points, spin-polarised): from 68 s (2 steps) to 2.2 min (3 steps) on 16 vCPUs, summing to 14 min."]}}